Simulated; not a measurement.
{"formula": "HfTa2Ru3", "space_group": "Cmmm", "property": "plasma frequency and Fermi velocity", "method": {"name": "r²SCAN", "program": "The DFT code and BoltzTraP2 26.3.1", "known_error": "In our tests on 28 metals, its plasma frequencies missed the measured ones by 13% in the median and were mostly too high, most of all in the magnets Fe and FeSn, at 1.7 and 2.6 times the measured."}, "notes": ["BoltzTraP2 interpolated the bands from 2356 irreducible k-points. The sums over the Fermi surface are at 300 K, without spin–orbit coupling. The plasma frequency is Drude's, unscreened. All electrons are taken to have one mean free path λ, which isn't calculated. Correlations that make electrons heavier are left out.", "These are the figures of the magnetic order that is given, and can change much with that order.", "The remaining notes are on the crystal's structure and ground state.", "The magnetic orders were compared without spin–orbit coupling, which is strong on Ru, and can change which is lowest."], "caution": "The crystal's structure or ground state is in some doubt; see the notes after the results.", "structure": {"cell": {"a": 4.519, "b": 13.54, "c": 3.156}, "sites": [["Hf", "2a", 0, 0, 0], ["Ta", "4i", 0, 0.3316, 0], ["Ru", "2c", 0.5, 0, 0.5], ["Ru", "4j", 0, 0.1693, 0.5]], "relaxed_in": "r²SCAN", "starting_structure": "a calculated one, made by putting other elements into a structure from the Materials Project or the Crystallography Open Database and relaxing it with the learned potential PET-OMat"}, "values": {"plasma_frequency_eV": 4.93, "rms_fermi_velocity_1e5_m_per_s": 4.35, "resistivity_times_mean_free_path_1e-16_ohm_m2": 9.84, "lowest_plasma_frequency_eV": 4.17, "highest_plasma_frequency_eV": 5.27, "resistivity_times_mean_free_path_along_best_axis_1e-16_ohm_m2": 8.48, "resistivity_times_mean_free_path_along_worst_axis_1e-16_ohm_m2": 13.4, "spin_polarisation_of_current_percent": 16}, "ground_state": {"method": "r²SCAN", "program": "dft", "energy_above_hull_meV_per_atom": 70, "magnetic_order": "ferromagnetic"}, "notes_on_the_results": {"notes": ["The plasma frequency is 5.27 eV along a, 5.26 along c and 4.17 along b, with a root mean square of 4.93.", "The resistivity times λ is 8.48 × 10⁻¹⁶ Ω m² along c, 8.91 along a and 13.4 along b, with a harmonic mean of 9.84.", "The mean plasma frequency is 3.76 eV for the majority spin and 3.18 eV for the minority spin, which add in squares. In these sums the two spins have 0.64 and 0.15 states per eV and atom, with root-mean-square velocities of 3.67 and 6.54 × 10⁵ m/s. With one relaxation time, the current's spin polarisation is 16%, in favour of the majority spin.", "The remaining notes are on the crystal's structure and ground state.", "The crystal's relaxation began in space group Pmma with 12 atoms in the primitive cell, and ended within 0.03 Å of the higher symmetry of space group Cmmm.", "DFT often gives a metal weak moments that the real one lacks, so this one's may not be real."]}, "run_times": {"this_property": ["r²SCAN single point with band energies, 10 runs (6 atoms, 936 k-points, spin-polarised): from 16 s (bands at 320 k-points) to 25 s (bands at 786 k-points) on 16 vCPUs (AMD EPYC), summing to 3.5 min.", "BoltzTraP2, band interpolation and Boltzmann transport, 4 runs (6 atoms): from 10 s (16 bands, 140 irreducible k-points) to 43 s (17 bands, 2,356 irreducible k-points) on 4 vCPUs (AMD EPYC), summing to 81 s.", "Together these used 62 vCPU-minutes."]}}